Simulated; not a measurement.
{"material": "amorphous In₈₇W₁₃ oxide", "nominal_atomic_percent": {"In": 32.28, "O": 62.89, "W": 4.82}, "how_its_cells_were_made": "The learned potential PET-MAD-S 1.6 cooled 6 melts of about 99 atoms (starting temperature 3200 to 3600 K) at 70 to 240 K/ps, with its pressure corrected to DFT's, to 45% of their starting temperature, and then to 300 K in a few ps. VASP, in r²SCAN+rVV10 without spin, then relaxed each glass's atoms and volume at 0 K. Springs kept the hot anions from pairing. So fast a quench leaves more disorder than a real glass has, and the composition may really crystallise or unmix.", "cells": 5, "density": {"method": "The volume that VASP's r²SCAN+rVV10 gave after the learned potential's quench.", "known_error": "It was 4% from the measured density (root mean square) in 45 oxide glasses and dense films.", "g_per_cm3": 7.02}, "thermal_conductivity": {"method": "Calculated by the harmonic theory of Allen and Feldman, in r²SCAN+rVV10 without spin, by our plane-wave PAW DFT code. That relaxed each cell's atoms again at its volume, to 0.003 eV/Å, and found its force constants by perturbation theory, at 500 eV and Γ. They were interpolated to 4×4×4 wavevectors, with the long-ranged forces of the Born charges. A mode's diffusivity sums its couplings to the others by the heat flux, and we gave that sum's delta function a Gaussian's standard deviation of 0.98 to 1 meV, which is four spacings of the lower half of the modes. The modes have Bose–Einstein statistics, and the structure is frozen at every temperature. Anharmonicity, the long free paths of sound waves, any electrons' heat and a film's interfaces are left out.", "known_error": "It usually reads low, and it failed its check on films. For about 55 bulk oxide glasses at room temperature, it gave a median 0.8 of the measured value, and 0.65 to 1.1 for eight in ten. About a quarter of those were measured as diffusivities, which we multiplied by our own heat capacities. For 19 oxide and nitride films the median was 0.8 too, but that range was 0.5 to 1.6, and it predicted the changes between one laboratory's films no better than assuming none. In–Zn and In–Ga–Zn oxides read 0.45 to 0.75, and no oxide of Hf or Zr could be checked. Other temperatures are nearly unchecked, and the cold values can be much lower still, as Si₃N₄'s was at 100 K.", "numerical_tests": "In tests on three to fourteen oxide cells each, other k-points, a higher cutoff or HSE06 moved the value at 300 K by under 2%. Twice the atoms moved Al₂O₃'s by 2%, and SiO₂'s by −1 ± 8%. VASP's force constants, with our own sum, agreed within 3% in two cells.", "cautions": ["Some of these results are doubtful; see the notes after them."], "at_300_k_w_per_m_k": 0.745, "its_standard_error_over_the_cells": 0.02, "by_cell_at_300_k_w_per_m_k": {"1": 0.727, "2": 0.716, "3": 0.82, "4": 0.752, "5": 0.71}, "thermal_diffusivity_at_300_k_mm2_per_s": 0.304, "by_temperature_w_per_m_k": {"100 K": 0.425, "150 K": 0.554, "200 K": 0.643, "250 K": 0.703, "300 K": 0.745, "400 K": 0.796, "500 K": 0.823, "600 K": 0.839}, "notes_on_the_results": {"cautions": ["In cell 1, the Bragg reflections are near or over our limit for a glass, so there may be some crystalline order."]}}, "minimum_thermal_conductivity": {"method": "Cahill and Pohl's formula, for comparison, with the speeds of sound from Voigt's averages of VASP's r²SCAN+rVV10 elastic constants. For those a learned potential proposed how the ions follow a strain.", "known_error": "For about 75 oxides and nitrides, the value at 300 K was a median 1.0 times the measured one, and 0.7 to 1.6 for eight in ten. Such cells' Young's moduli average about a fifth under the measured ones, so the speeds are probably a tenth low.", "longitudinal_and_transverse_speeds_km_per_s": [4.6, 2.32], "at_300_k_w_per_m_k": 0.83, "at_high_temperature_w_per_m_k": 0.91}, "thermodynamics": {"method": "Our harmonic sums over the same r²SCAN+rVV10 modes of our DFT code, at constant volume.", "known_error": "They weren't checked against measurements. They leave out anharmonicity, expansion, the glass transition and the configurational entropy.", "heat_capacity_j_per_g_k": {"100 K": 0.161, "150 K": 0.23, "200 K": 0.283, "250 K": 0.321, "300 K": 0.348, "400 K": 0.383, "500 K": 0.403, "600 K": 0.415}, "vibrational_entropy_at_300_k_j_per_k_and_mole_of_atoms": 22.4, "zero_point_energy_mev_per_atom": 62.6}, "vibrations": {"method": "Our sums over the same harmonic r²SCAN+rVV10 modes and Allen–Feldman diffusivities of our DFT code, with the cells pooled. A participation ratio is 1 where all atoms share a mode's energy equally.", "known_error": "They weren't checked against measurements. In four cells of various glasses, VASP's wavenumbers agreed within about 5 cm⁻¹ (root mean square). So small a cell describes the lowest band poorly, and overstates a localised mode's participation ratio.", "columns": ["per cent of the modes", "their mean diffusivity in mm²/s", "per cent of the conductivity at 300 K", "their mean participation ratio at Γ", "per cent of the infrared intensity at Γ, by the Born charges of every cell"], "by_wavenumber_per_cm": {"0 to 50": [2.8, 0.657, 7.6, 0.19, 0.5], "50 to 100": [10.0, 0.439, 18.3, 0.28, 1.7], "100 to 150": [12.0, 0.385, 18.9, 0.32, 3.1], "150 to 200": [9.5, 0.345, 13.0, 0.36, 4.8], "200 to 250": [8.5, 0.253, 8.3, 0.36, 5.8], "250 to 300": [6.8, 0.209, 5.2, 0.34, 7.8], "300 to 350": [6.6, 0.234, 5.3, 0.28, 10.2], "350 to 400": [6.7, 0.248, 5.4, 0.26, 10.6], "400 to 450": [6.4, 0.242, 4.6, 0.26, 12.3], "450 to 500": [6.3, 0.251, 4.4, 0.25, 11.6], "500 to 550": [5.8, 0.243, 3.6, 0.23, 7.3], "550 to 600": [5.3, 0.198, 2.5, 0.18, 5.1], "600 to 650": [4.4, 0.16, 1.5, 0.16, 4.6], "650 to 700": [3.1, 0.134, 0.8, 0.1, 4.3], "700 to 750": [2.0, 0.132, 0.5, 0.07, 3.4], "750 to 800": [0.9, 0.096, 0.1, 0.06, 2.3], "800 to 850": [1.1, 0.073, 0.1, 0.05, 2.5], "850 to 900": [0.7, 0.033, 0.0, 0.04, 1.3], "900 to 950": [0.5, 0.015, 0.0, 0.04, 0.3], "950 to 1000": [0.4, 0.005, 0.0, 0.02, 0.4]}}, "dielectric_response": {"method": "Perturbation theory in r²SCAN+rVV10 by our DFT code, on a shifted 2×2×2 mesh, with the ions' part from the harmonic modes at Γ. One soft mode can dominate that part in a cell, so these are medians over every cell.", "known_error": "These weren't themselves checked against measurements. In 356 oxide cells both constants were a median 2% above those of a method in VASP, whose static constant erred by about 25% against measured oxides. That one was 1.6 to 1.8 times too high for five of nine films with much La or Zr, and only 0.4 to 0.6 of the four highest measured constants, those of Nb₂O₅, SrTa₂O₆, LaLuO₃ and a bismuth borate.", "electronic_dielectric_constant": 4.46, "static_dielectric_constant": 19.0, "mean_born_charges_e": {"In": 3.35, "O": -2.18, "W": 6.06}}, "notes_on_the_results": {"remarks": ["1 of the 6 melts showed Bragg peaks at first, and ended amorphous only when cooled again, faster.", "One melt gave no relaxation. The relaxation stalled."]}, "run_times": ["r²SCAN+rVV10 relaxation, perturbation theory with a field and Allen–Feldman sums in our DFT code, 5 runs (96 to 100 atoms): 578 to 649 s each on 16 vCPUs (AMD EPYC)."]}